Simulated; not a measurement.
{"formula": "C3H8N2O", "space_group": "P2_1/c", "property": "effective masses", "method": {"name": "r²SCAN+rVV10 without spin–orbit coupling or phonons, as the bare bands' conductivity masses, averaged over each edge's carriers at 300 K", "program": "The DFT code and BoltzTraP2 26.3.1"}, "notes": ["A carrier's mass is the harmonic mean over directions.", "The distance to the next band is the least at one k-point, among the states within 0.1 eV of the edge.", "Values are capped at 50 mₑ. A heavier mass is only rough, and the interpolation's noise can make it far too light.", "Coordinates of k are in the reciprocal axes of the conventional cell.", "The remaining notes are on the crystal's structure and ground state.", "In a crystal of molecules, the gap in r²SCAN+rVV10 was typically 35 to 45% narrower than by G₀W₀ in our tests."], "caution": "Some of these results are doubtful; see the notes after them.", "values": {"electron_mass_mₑ": 1.9, "electron_masses_by_direction_mₑ": {"at 11° from c": 0.98, "at 11° from the normal to the bc plane": 3.1, "along b": 3.5}, "electron_density_of_states_mass_mₑ": 2.3, "effective_density_of_conduction_states_at_300_K_per_cm3": 8.7e+19, "conduction_bottom_at": "Γ", "distance_to_the_next_conduction_band_eV": 0.54, "hole_mass_mₑ": 15, "hole_masses_by_direction_mₑ": {"along b": 8.0, "at 4° from the normal to the bc plane": 18, "at 4° from c": "over 50"}, "hole_density_of_states_mass_mₑ": 21, "effective_density_of_valence_states_at_300_K_per_cm3": 2.4e+21, "valence_top_at": "near k = (0.22, 0.33, −0.33)", "distance_to_the_next_valence_band_eV": 0.0}, "structure": {"cell": {"a": 7.984, "b": 6.901, "c": 8.957, "beta": 112.53}, "sites": [["C", "4e", 0.113, 0.0168, 0.3227], ["C", "4e", 0.2257, 0.6576, 0.908], ["C", "4e", 0.319, 0.2075, 0.8566], ["H", "4e", -0.0066, 0.5295, 0.7195], ["H", "4e", 0.0652, 0.0957, 0.4045], ["H", "4e", 0.1497, 0.7501, 0.9588], ["H", "4e", 0.2646, 0.7453, 0.8249], ["H", "4e", 0.2164, 0.1319, 0.1521], ["H", "4e", 0.3491, 0.6114, 1.0071], ["H", "4e", 0.4144, 0.1395, 0.6824], ["H", "4e", 0.5055, 0.004, 0.8637], ["O", "4e", 0.327, 0.1763, -0.0026], ["N", "4e", 0.2129, 0.1511, 0.2631], ["N", "4e", 0.4123, 0.0985, 0.7902]], "relaxed_in": "r²SCAN+rVV10", "starting_structure": "a measured one from the Crystallography Open Database"}, "ground_state": {"method": "r²SCAN+rVV10", "program": "dft", "energy_above_hull_meV_per_atom": 60, "magnetic_order": "none"}, "notes_on_the_results": {"notes": ["Holes, whose edge lies at a point near k = (0.22, 0.33, −0.33): 7.98 mₑ along b, 18.1 at 4° from the normal to the bc plane and 65 at 4° from c, with a harmonic mean of 15.3. Their density-of-states mass, with all bands and valleys, is 21.1 mₑ. At the edge's own wavevector, the next band lies 0.09 eV lower. Among the states within 0.1 eV of the edge, that vertical distance falls to zero.", "The remaining notes are on the crystal's structure and ground state.", "Its volume ends 10% smaller than in the measured structure from which it began. The calculation leaves out thermal and zero-point expansion."], "on_the_method": {"known_error": "We have no test on crystals of molecules or on bands as narrow as its holes', whose masses depend strongly on the functional, and whose real carriers often hop as small polarons."}}, "run_times": {"this_property": ["r²SCAN+rVV10 single point with band energies, 7 runs (56 atoms, 24 k-points): from 8 s (bands at 1 k-point) to 48 s (bands at 277 k-points) on 16 vCPUs (Intel Xeon), summing to 3.4 min.", "BoltzTraP2, band interpolation and Boltzmann transport (56 atoms, 6 bands, 587 irreducible k-points): 13 s on 4 vCPUs (AMD EPYC).", "Together these used 56 vCPU-minutes."]}}